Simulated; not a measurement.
{"formula": "TlEuPS4", "space_group": "Pnma", "property": "magnetic ground state among collinear orders", "method": {"name": "r²SCAN+rVV10", "program": "dft", "known_error": "On compounds whose moments are Eu's in our tests, it told rightly whether a magnet has a net moment or is an antiferromagnet in 40 of 65, gave a net moment to 25 of the 51 antiferromagnets, and gave moments to all 6 that have no magnetic order. Its competing phases and elements may have used one too. Put on one zero, their energies agreed within 0.13 meV per atom in nine of ten, but about one magnetic run in fifty ended in another state."}, "notes": ["The moments are spins alone, and a site's is that within a sphere whose radius is about 0.4 of its atom's shortest bond.", "The values with spin–orbit coupling rest on a further run, with no atom moved and the spins started along c. All the others leave it out.", "r²SCAN can make the volume of a compound of divalent Eu 5% too small.", "r²SCAN puts europium's filled 4f states too high, so the real gap may be much wider than r²SCAN's.", "With spin–orbit coupling a gap in r²SCAN+rVV10 is usually too narrow, so it needn't be nearer the real one than the gap without."], "caution": "Some of these results are doubtful; see the notes after them.", "structure": {"cell": {"a": 12.06, "b": 6.542, "c": 8.688}, "sites": [["Tl", "4c", 0.1013, 0.25, 0.1274], ["Eu", "4c", 0.1415, 0.25, 0.6077], ["P", "4c", 0.3475, 0.25, 0.8766], ["S", "4c", 0.4343, 0.25, 0.0787], ["S", "4c", 0.4474, 0.25, 0.6875], ["S", "8d", 0.2451, -0.0001, 0.8665]], "relaxed_in": "r²SCAN+rVV10", "starting_structure": "a calculated one from the Materials Project"}, "values": {"magnetic_order": "antiferromagnetic", "kind_of_order_is_decided_in_this_method": false, "net_moment_μB_per_formula_unit": 0.0, "site_moments_μB": {"Eu": [6.83, -6.83]}, "with_spin_orbit": {"sizes_of_spin_moments_μB": {"Eu": 6.78}}, "without_it_on_the_same_k_points": {"sizes_of_spin_moments_μB": {"Eu": 6.83}}, "list_of_orders": [{"order": "the ground state's order (spins opposed in all of the Eu–Eu pairs at 5.08 Å, all at 6.03 Å, none at 6.52 Å and none at 6.54 Å)", "energy_meV_per_magnetic_atom": -0.2}, {"order": "spins opposed in half of the Eu–Eu pairs at 5.08 Å, half at 6.03 Å, none at 6.52 Å and all at 6.54 Å", "energy_meV_per_magnetic_atom": -0.2}, {"order": "spins opposed in none of the Eu–Eu pairs at 5.08 Å, all at 6.03 Å, all at 6.52 Å and none at 6.54 Å", "energy_meV_per_magnetic_atom": -0.2}, {"order": "spins opposed in none of the Eu–Eu pairs at 5.08 Å, half at 6.03 Å, half at 6.52 Å and none at 6.54 Å", "energy_meV_per_magnetic_atom": -0.2}, {"order": "parallel spins", "energy_meV_per_magnetic_atom": 0}]}, "ground_state": {"method": "r²SCAN+rVV10", "program": "dft", "energy_above_hull_meV_per_atom": 0}, "notes_on_the_results": {"notes": ["By their coarse meshes of k-points, the list's energies can be several meV off.", "The lowest orders that were compared lie within 1 meV per magnetic atom of each other, so in this method the crystal would order only below about 10 K, if at all, unless other pairs of spins couple more strongly.", "The magnetic order is undecided, since the lowest states are too close to rank with confidence. One of them has a net moment of 7.0 μB per formula unit, and the values are for another. Spins are opposed in all of the Eu–Eu pairs at 5.08 Å and in all at 6.03 Å. The spins form alternating (010) layers, 3.3 Å apart. The pairs that S bridges at over 140° are Eu–S–Eu at 6.03 Å (177°), all opposed; and Eu–S–Eu at 6.52 Å (153°) and 6.54 Å (148°), all parallel.", "This is the lowest state found from ten collinear starts. The list's distances and energies, per Eu, are from rougher runs with fewer k-points, on the structure relaxed from parallel spins. With the full k-points, and relaxed only where that promised a gain, this state lies 0.4 meV per Eu below parallel spins. Relaxing this order promised next to no gain, so its structure is the one to which the parallel start relaxed. The list leaves out further states, from 0.0 up."]}}